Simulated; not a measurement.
{"material": "amorphous SiO₂/largely crystalline HfO₂ with an oxide layer of 75% Zr and 25% Hg", "family": "dipole layers between amorphous silica and largely crystalline hafnia", "design": {"dopant": "Zr", "codopant": "Hg", "share": 25}, "added_cations_1e14_per_cm2": {"Hg": 1.81, "Zr": 5.44}, "method": "Learned potentials made this structure. NEP89 quenched the two films, and PET-MAD relaxed them, and then, with every mass set to 25 u, melted the middle of the stack at 5000 K, held it at 3200 K for 4.5 ps, cooled it to 1400 K in 9 ps and then to 100 K, and relaxed it. r²SCAN at 500 eV (PAW, Γ point, dipole correction) then relaxed it for up to 12 steps, towards 0.12 eV/Å. Atoms tagged 0 stayed where the potentials put them, and those tagged 2 moved as one body. The undoped stacks' and crystalline oxides' values were calculated beforehand in the DFT code, with the same PAW files. A threshold shift is the vacuum step of a blank, which is the same stack with a layer of HfO₂, less this stack's.", "check_against_measurements": "This method missed its check: for six elements, differences between mean shifts were 0.32 V off, where 0.25 was allowed and predicting no change gives 0.44. That supports a large change's direction, and not its size. The other quantities are unchecked. No measured shift was compared for Hg. No measured shift was compared for Zr.", "limits": "There is no silicon channel, gate metal or fixed charge, and the layer was put at the interface by hand. The potentials have no explicit long-range electrostatics. PET-MAD's energies favour large dipoles more than r²SCAN's do, so it probably exaggerates differences between layers. The slab's free faces can set its gap. The melt's height is fixed by an assumed volume for each oxide, which the added thickness mostly repeats.", "note": "This is one small glass. Its step scatters from glass to glass by 0.6 to 1.2 V, depending on the layer, so only the mean of many is a prediction. A state's shares are as the DFT code divides it among the atoms, and another division would give other shares.", "zero_of_the_shifts": "The blank only adds HfO₂ to HfO₂, which should shift nothing, yet its vacuum step lies 0.26 ± 0.05 V from that of the stack with no layer, for an unknown cause. So the zero of these shifts is unsure by about that much, and those from the blank were mostly more negative than the measured ones.", "threshold_shift_of_all_cells_V": {"mean": -0.465, "standard_error": 0.078, "cells": 104, "mean_from_the_stack_with_no_layer": -0.166}, "r2SCAN": {"vacuum_step_hafnia_less_silica_eV": -1.486, "slab_gap_eV": 3.227, "highest_filled_state_shares": {"O": 0.95, "Si": 0.0, "Hf": 0.05, "Zr": 0.0, "Hg": 0.0}, "lowest_empty_state_shares": {"O": 0.5, "Si": 0.02, "Hf": 0.01, "Zr": 0.04, "Hg": 0.43}, "threshold_shift_V": 0.196, "largest_force_left_eV_per_angstrom": 0.063, "dopants": {"Hg": {"effective_coordination_number": 2.01, "oxygen_bond_angstrom": 2.028, "share_of_its_oxygens_on_Si": 0.5, "share_of_its_oxygens_on_Hf": 0.5}, "Zr": {"effective_coordination_number": 4.92, "oxygen_bond_angstrom": 2.056, "share_of_its_oxygens_on_Si": 0.31, "share_of_its_oxygens_on_Hf": 0.62}}, "Si_O_Si_bridges": 42, "oxygens_on_one_Si": 12, "O_O_bonds": 0}, "structure_from_the_learned_potentials": {"cell_angstrom": [10.5, 10.5, 29.0], "elements": "O Si O Si O O O Si Si Si Si O O O O O O O Si O O O O O O O O Si Si O O O Si Si Si Si O O O O O Si O Si Si O O Si O O O Si Si Si O O Si O O O O O O O O O O Si Si O O Si O O O Hf Hf O O O O Hf Hf O O Hf O O O Hf Hf O Hf O O O O O O Hf Hf Hf O Hf Hf O O O O O O O O O Hf Hf Hf O O O O Hf Hf O O O Hf O O Hf O Hf Hf O Hf O O O O Hf O O O O O O O O O Zr Zr O O Zr Zr O O Zr Hg Hg O O Zr O O O", "tags": "0001110010001000011100110010001011000011000011100001111111001111101111101221112211222212211111211122221112111111111222212222221111212121221222221111111111111111111111", "positions_angstrom": [[5.39, 8.342, 5.866], [2.246, 3.444, 5.95], [2.34, 6.485, 7.934], [3.393, 8.951, 10.76], [9.202, 5.275, 10.747], [7.629, 8.654, 14.491], [1.194, 2.421, 5.232], [0.856, 8.887, 6.448], [7.878, 4.57, 10.115], [4.861, 2.137, 6.564], [2.404, 6.354, 6.305], [0.125, 1.775, 7.557], [1.725, 8.918, 14.247], [1.341, 10.381, 6.011], [5.27, 7.155, 8.181], [6.27, 3.005, 6.576], [5.158, 4.375, 8.425], [3.362, 3.586, 10.151], [0.998, 0.286, 10.504], [6.237, 6.871, 13.036], [3.773, 2.955, 5.657], [7.704, 4.504, 8.46], [6.654, 0.37, 15.696], [2.84, 3.511, 12.822], [3.962, 6.274, 5.936], [1.108, 8.76, 8.046], [2.493, 7.684, 10.253], [6.443, 4.4, 7.429], [5.823, 9.786, 6.48], [7.312, 9.922, 5.891], [10.068, 9.952, 10.165], [1.628, 7.661, 5.71], [5.805, 5.561, 12.162], [7.022, 1.833, 11.016], [0.986, 2.712, 8.537], [5.941, 8.342, 9.037], [6.418, 5.698, 6.437], [5.719, 9.681, 8.108], [2.459, 10.129, 10.14], [4.284, 8.372, 14.631], [4.353, 1.982, 8.115], [0.433, 1.247, 6.054], [5.031, 0.62, 6.006], [8.786, 10.09, 6.443], [3.287, 9.442, 13.929], [4.92, 8.66, 10.282], [4.19, 5.514, 11.809], [1.553, 7.498, 8.947], [9.752, 8.802, 6.18], [9.444, 0.815, 5.592], [1.853, 4.984, 5.615], [2.977, 4.413, 11.502], [0.206, 5.204, 10.154], [7.19, 7.073, 14.369], [3.481, 9.234, 12.341], [1.011, 0.455, 12.106], [7.787, 9.657, 15.772], [5.627, 2.324, 10.326], [0.121, 3.906, 9.184], [8.699, 10.322, 8.059], [7.532, 8.49, 9.528], [6.615, 5.398, 10.748], [8.04, 3.047, 10.653], [0.275, 6.65, 9.425], [1.201, 1.725, 9.79], [2.088, 3.343, 7.549], [1.487, 5.078, 11.182], [8.504, 9.883, 9.582], [4.627, 3.073, 9.286], [7.616, 0.454, 10.403], [6.953, 1.668, 12.612], [5.295, 6.881, 6.58], [4.018, 0.449, 17.914], [7.491, 0.28, 23.764], [7.162, 9.03, 21.95], [4.662, 5.597, 19.637], [9.908, 1.756, 16.406], [8.532, 7.412, 19.501], [9.931, 0.285, 23.713], [4.634, 9.036, 21.754], [0.416, 1.989, 18.284], [1.583, 3.818, 18.1], [0.8, 3.78, 22.239], [2.24, 3.779, 23.766], [4.681, 7.285, 23.712], [8.636, 5.53, 23.339], [5.547, 3.756, 20.097], [7.49, 3.78, 23.768], [1.913, 2.03, 21.951], [9.459, 1.998, 19.671], [0.63, 8.977, 16.097], [3.432, 7.193, 20.008], [7.236, 3.791, 17.809], [5.551, 0.217, 20.102], [2.24, 0.279, 23.765], [9.334, 10.246, 15.723], [2.642, 9.282, 19.2], [8.525, 0.246, 19.743], [7.163, 2.031, 21.952], [3.385, 5.529, 23.34], [3.386, 9.028, 23.339], [6.05, 3.782, 22.24], [5.115, 8.131, 17.811], [7.066, 7.206, 18.049], [9.63, 9.141, 19.704], [1.912, 9.03, 21.951], [0.598, 0.288, 20.125], [5.951, 7.285, 20.029], [1.042, 4.96, 14.677], [2.803, 2.326, 19.213], [0.025, 3.682, 16.578], [5.671, 2.461, 17.722], [8.421, 6.026, 14.295], [0.576, 5.716, 18.074], [4.746, 1.963, 19.47], [0.799, 0.28, 22.24], [8.636, 2.031, 23.341], [9.931, 3.785, 23.709], [9.885, 2.037, 21.755], [8.489, 5.651, 17.656], [7.491, 7.28, 23.765], [0.8, 7.28, 22.237], [8.636, 9.03, 23.34], [2.24, 7.279, 23.763], [9.884, 9.039, 21.754], [9.884, 5.539, 21.754], [4.563, 8.957, 19.596], [1.155, 0.46, 16.495], [8.461, 2.019, 17.719], [9.676, 5.57, 19.552], [1.913, 5.529, 21.951], [1.915, 7.277, 18.684], [6.05, 7.28, 22.239], [3.048, 5.289, 18.436], [6.049, 0.28, 22.239], [7.659, 3.92, 15.886], [7.163, 5.529, 21.953], [9.931, 7.285, 23.71], [0.504, 7.266, 20.161], [3.385, 2.029, 23.341], [4.635, 2.036, 21.757], [4.68, 3.784, 23.712], [4.681, 0.282, 23.711], [4.634, 5.539, 21.756], [8.432, 3.844, 19.56], [5.003, 2.742, 14.983], [2.644, 2.925, 16.536], [0.366, 8.948, 18.109], [6.402, 6.85, 15.81], [6.911, 2.908, 14.215], [4.82, 1.098, 16.164], [6.243, 4.313, 13.086], [3.818, 5.492, 15.261], [4.347, 7.177, 16.123], [9.624, 5.392, 15.798], [2.385, 7.835, 16.747], [10.148, 7.319, 15.837], [1.927, 0.523, 18.439], [1.507, 6.794, 13.956], [10.178, 1.409, 13.161], [9.049, 2.301, 14.537], [5.923, 5.443, 18.061], [3.08, 3.794, 14.809], [7.73, 8.887, 17.199], [3.617, 0.327, 14.682], [0.52, 3.919, 20.014]]}, "structure_after_r2SCAN": {"cell_angstrom": [10.5, 10.5, 29.0], "elements": "O Si O Si O O O Si Si Si Si O O O O O O O Si O O O O O O O O Si Si O O O Si Si Si Si O O O O O Si O Si Si O O Si O O O Si Si Si O O Si O O O O O O O O O O Si Si O O Si O O O Hf Hf O O O O Hf Hf O O Hf O O O Hf Hf O Hf O O O O O O Hf Hf Hf O Hf Hf O O O O O O O O O Hf Hf Hf O O O O Hf Hf O O O Hf O O Hf O Hf Hf O Hf O O O O Hf O O O O O O O O O Zr Zr O O Zr Zr O O Zr Hg Hg O O Zr O O O", "tags": "0001110010001000011100110010001011000011000011100001111111001111101111101221112211222212211111211122221112111111111222212222221111212121221222221111111111111111111111", "positions_angstrom": [[5.39, 8.342, 5.866], [2.246, 3.444, 5.95], [2.34, 6.485, 7.934], [3.37, 8.91, 10.756], [9.133, 5.272, 10.713], [7.351, 8.275, 14.507], [1.194, 2.421, 5.232], [0.856, 8.887, 6.448], [7.822, 4.521, 10.12], [4.861, 2.137, 6.564], [2.404, 6.354, 6.305], [0.125, 1.775, 7.557], [1.401, 8.545, 14.102], [1.341, 10.381, 6.011], [5.27, 7.155, 8.181], [6.27, 3.005, 6.576], [5.158, 4.375, 8.425], [3.252, 3.543, 10.063], [0.969, 0.272, 10.508], [5.994, 6.626, 13.032], [3.773, 2.955, 5.657], [7.704, 4.504, 8.46], [6.262, -0.077, 15.703], [2.657, 3.333, 12.697], [3.962, 6.274, 5.936], [1.108, 8.76, 8.046], [2.489, 7.648, 10.241], [6.443, 4.4, 7.429], [5.823, 9.786, 6.48], [7.312, 9.922, 5.891], [10.038, 9.932, 10.18], [1.628, 7.661, 5.71], [5.62, 5.349, 12.116], [6.947, 1.784, 10.966], [0.986, 2.712, 8.537], [5.941, 8.342, 9.037], [6.418, 5.698, 6.437], [5.719, 9.681, 8.108], [2.432, 10.109, 10.171], [3.936, 8.038, 14.609], [4.353, 1.982, 8.115], [0.433, 1.247, 6.054], [5.031, 0.62, 6.006], [8.786, 10.09, 6.443], [2.969, 9.124, 13.898], [4.905, 8.667, 10.278], [4.03, 5.392, 11.741], [1.553, 7.498, 8.947], [9.752, 8.802, 6.18], [9.444, 0.815, 5.592], [1.853, 4.984, 5.615], [2.833, 4.308, 11.44], [0.14, 5.216, 10.128], [6.9, 6.714, 14.387], [3.366, 9.078, 12.349], [0.945, 0.447, 12.116], [7.428, 9.261, 15.794], [5.564, 2.347, 10.32], [0.121, 3.906, 9.184], [8.699, 10.322, 8.059], [7.53, 8.464, 9.52], [6.523, 5.28, 10.756], [7.99, 3.004, 10.68], [0.253, 6.661, 9.413], [1.17, 1.706, 9.79], [2.088, 3.343, 7.549], [1.383, 5.061, 11.189], [8.489, 9.862, 9.567], [4.581, 3.085, 9.266], [7.56, 0.445, 10.309], [6.81, 1.471, 12.53], [5.295, 6.881, 6.58], [3.592, 0.048, 17.839], [7.006, -0.169, 23.665], [6.677, 8.581, 21.852], [4.217, 5.158, 19.542], [9.504, 1.338, 16.337], [8.1, 6.967, 19.462], [9.446, -0.164, 23.614], [4.149, 8.588, 21.655], [-0.004, 1.55, 18.202], [1.182, 3.384, 18.009], [0.315, 3.331, 22.14], [1.755, 3.33, 23.667], [4.196, 6.836, 23.614], [8.151, 5.081, 23.24], [5.098, 3.318, 20.002], [7.005, 3.331, 23.669], [1.428, 1.581, 21.853], [9.022, 1.544, 19.574], [0.279, 8.586, 15.981], [2.993, 6.762, 19.89], [6.81, 3.377, 17.755], [5.099, -0.22, 20.018], [1.756, -0.17, 23.666], [8.966, 9.854, 15.71], [2.21, 8.854, 19.124], [8.08, -0.199, 19.641], [6.678, 1.583, 21.853], [2.9, 5.081, 23.242], [2.901, 8.58, 23.24], [5.565, 3.333, 22.142], [4.734, 7.742, 17.733], [6.655, 6.787, 18.001], [9.19, 8.704, 19.583], [1.428, 8.581, 21.852], [0.135, -0.157, 20.024], [5.498, 6.84, 19.944], [0.735, 4.582, 14.616], [2.359, 1.903, 19.137], [-0.336, 3.256, 16.496], [5.252, 2.048, 17.662], [8.083, 5.614, 14.31], [0.135, 5.294, 17.944], [4.292, 1.524, 19.392], [0.314, -0.169, 22.141], [8.151, 1.582, 23.242], [9.446, 3.337, 23.611], [9.4, 1.588, 21.656], [8.071, 5.23, 17.609], [7.006, 6.831, 23.666], [0.315, 6.832, 22.138], [8.151, 8.581, 23.241], [1.755, 6.83, 23.665], [9.399, 8.59, 21.655], [9.399, 5.09, 21.655], [4.122, 8.528, 19.509], [0.789, 0.057, 16.408], [8.046, 1.608, 17.637], [9.246, 5.132, 19.465], [1.428, 5.08, 21.852], [1.475, 6.852, 18.579], [5.565, 6.831, 22.141], [2.608, 4.855, 18.352], [5.564, -0.169, 22.14], [7.294, 3.525, 15.852], [6.678, 5.08, 21.854], [9.446, 6.836, 23.611], [0.071, 6.82, 20.052], [2.9, 1.58, 23.242], [4.15, 1.587, 21.658], [4.195, 3.335, 23.613], [4.196, -0.167, 23.613], [4.149, 5.09, 21.657], [7.994, 3.406, 19.488], [4.672, 2.351, 14.886], [2.281, 2.554, 16.449], [-0.031, 8.524, 17.993], [6.058, 6.481, 15.789], [6.568, 2.631, 14.151], [4.454, 0.736, 16.117], [5.947, 4.048, 13.006], [3.521, 5.097, 15.185], [3.98, 6.794, 16.057], [9.301, 4.998, 15.808], [2.01, 7.427, 16.65], [9.804, 6.93, 15.766], [1.502, 0.088, 18.351], [1.176, 6.423, 13.891], [9.95, 1.191, 13.133], [8.708, 1.938, 14.492], [5.488, 5.028, 17.971], [2.718, 3.44, 14.72], [7.393, 8.483, 17.222], [3.186, 0.002, 14.689], [0.084, 3.494, 19.912]]}, "run_times": ["melt and quench of 2 cells with the learned potential PET-MAD, 64 runs (166 atoms): 2,075 to 6,027 s each on 4 vCPUs (AMD EPYC, Intel Xeon).", "r²SCAN relaxation, 120 runs (166 atoms): 161 to 1,134 s each on 16 vCPUs (AMD EPYC, Intel Xeon).", "HSE06 single point, 3 runs (166 atoms): 475 to 554 s each on 16 vCPUs (AMD EPYC)."]}